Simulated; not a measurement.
{"formula": "Cu4In3AlSe8", "space_group": "P1", "property": "spontaneous polarisation and its reversal", "method": {"name": "r²SCAN, by the Berry phase along a path from a relaxed non-polar structure, at 0 K", "program": "The DFT code, with our own scripts for that structure, the path, the branch and the barrier", "known_error": "The error of these figures isn't known, since our tests against measurement counted no such run."}, "notes": ["Of six far references that were found, DFT was given only the one that a learned potential, PET-OMat, chose after relaxing each itself. No value here is the potential's.", "References were sought only in the crystal's primitive cell. An antipolar order that needs a larger cell wasn't tried, and could lie far lower, even below the crystal.", "The search can miss a real ferroelectric, as in our tests it did NaNO₂, which reverses by turning its groups.", "The remaining notes are on the crystal's structure and ground state.", "r²SCAN puts Cu's and Ag's filled d levels too high, so such a compound's gap is typically 0.6 to 1.1 eV too narrow, and can close."], "caution": "Some of these results are doubtful; see the notes after them.", "values": {"spontaneous_polarisation_μC_per_cm2": null, "switching_barrier_upper_bound_meV_per_atom": null, "polar_well_depth_upper_bound_meV_per_atom": null, "ideal_switching_field_upper_bound_MV_per_cm": null}, "structure": {"cell": {"a": 5.749, "b": 7.049, "c": 10.761, "alpha": 90.12, "beta": 74.51, "gamma": 65.94}, "sites": [["Cu", "1a", 0, 0, 0], ["Cu", "1a", 0.1216, 0.1317, 0.6359], ["Cu", "1a", 0.4911, 0.5154, 0.5113], ["Cu", "1a", 0.6203, 0.6337, 0.1257], ["In", "1a", 0.2436, 0.2579, 0.2559], ["In", "1a", 0.3764, 0.3822, 0.8757], ["In", "1a", 0.8658, 0.8826, 0.3855], ["Al", "1a", 0.7485, 0.7571, 0.7556], ["Se", "1a", 0.0646, 0.8212, 0.5824], ["Se", "1a", 0.192, 0.929, 0.1792], ["Se", "1a", 0.3131, 0.0494, 0.815], ["Se", "1a", 0.4141, 0.2142, 0.461], ["Se", "1a", 0.5906, 0.3169, 0.0656], ["Se", "1a", 0.7085, 0.4501, 0.6821], ["Se", "1a", 0.7719, 0.5723, 0.317], ["Se", "1a", 0.912, 0.7076, 0.9435]], "relaxed_in": "r²SCAN", "starting_structure": "a calculated one from the Materials Project"}, "ground_state": {"method": "r²SCAN", "program": "dft", "energy_above_hull_meV_per_atom": 3, "magnetic_order": "none"}, "notes_on_the_results": {"notes": ["This run failed a check, so its figures are only in these notes, as calculated, and aren't given as values. The route that was found is so long and so high that it says little of the crystal's own polarisation.", "The polarisation came out as 65.8 μC/cm², along [−0.67 1 −0.67]. The polarisation is the change from the reference, a non-polar structure halfway to the reversed crystal, on the one branch that the Berry phase follows over 11 points of a path from there to the crystal, which are interpolated and not relaxed. It is the charge that this route carries, and one that moves other atoms, or turns whole molecules, can give another size or the opposite sign.", "Relaxed with its symmetry held, the reference has space group P-1, and came out 250 meV per atom above the crystal.", "With its own axes and origin, it has a = 6.034 Å, b = 6.94 Å, c = 10.343 Å, alpha = 86.7°, beta = 80.13° and gamma = 65.12°, with Cu at 2i (0.1952, 0.5623, 0.8262), Cu at 2i (0.2859, 0.7483, 0.2306), In at 1a (0, 0, 0), In at 2i (0.242, 0.2387, 0.4894), Al at 1e (0.5, 0.5, 0), Se at 2i (0.0724, 0.5224, 0.3054), Se at 2i (0.1512, 0.9026, 0.768), Se at 2i (0.3263, 0.8435, 0.4496) and Se at 2i (0.3849, 0.2492, 0.9379).", "From the reference to the crystal, the crystal's sites move along the polarisation by Cu1 +0.45, Cu2 +2.17, Cu3 +2.76, Cu4 −0.07, In1 +1.17, In2 +0.43, In3 +1.46, Al +0.39, Se1 −0.43, Se2 +0.35, Se3 −0.37, Se4 −0.24, Se5 +0.48, Se6 −0.45, Se7 +0.27 and Se8 +0.39 Å, measured from the mean of the Se atoms. The largest shift in any direction is 3.02 Å, of Cu.", "Barrier to reversal: at most 581 meV per atom, at 40% of the way from the crystal to the reference. The points between the two are interpolated and not relaxed, so the hump may be far smaller or absent on a better path, and another route could be easier. Without the hump, the barrier would be the reference's own height.", "Ideal switching field: at most 267 MV/cm, from the path's steepest slope of the energy against the polarisation, with the whole crystal turning over at once. Real crystals switch at far lower fields, by moving the walls between domains, if they don't break down first.", "The path has a gap at every point that was calculated, and the reference's is 0.86 eV.", "The search found only far references, which take a large shear, or a shift of over 1.2 Å for some atom or 0.56 Å as a root mean square. A real crystal may well not switch by so long a route.", "A path with a barrier of over 300 meV per atom doesn't show that a field could reverse the crystal."]}, "run_times": {"this_property": ["The learned potential PET-OMat, screening of polarisation-switching paths (16 atoms, 6 paths): 47 s on 4 vCPUs (AMD EPYC).", "r²SCAN relaxation, 2 runs (16 atoms, 60 k-points): 17 s (2 steps) and 65 s (17 steps) on 16 vCPUs (AMD EPYC).", "r²SCAN single point (16 atoms, 108 k-points): 17 s on 16 vCPUs (AMD EPYC).", "r²SCAN single point with band energies, 3 runs (16 atoms, 75 k-points): from 15 s (bands at 15 k-points) to 38 s (bands at 193 k-points) on 16 vCPUs (AMD EPYC), summing to 70 s.", "r²SCAN single point with Berry-phase polarisation, 11 runs (16 atoms, 90 k-points): 19 to 29 s each on 16 vCPUs (AMD EPYC), summing to 4.4 min.", "Together these used 2.0 vCPU-hours."]}}